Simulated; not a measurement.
{"formula": "Li4NpO5", "space_group": "I4/m", "property": "electric field gradients and quadrupole couplings", "method": {"name": "r²SCAN+U (U = 1 eV on Np)", "program": "dft", "known_error": "In our tests on 74 crystals, none a known magnet or with a U, 83 quadrupole couplings lay typically 10% from the measured ones, but small ones can be far off, and in four salts with nearly degenerate d orbitals Fe's Mössbauer splittings were mostly 1.6 to 3 times too large."}, "notes": ["The gradients are for atoms at rest. Vzz is the tensor's principal value of largest size. A coupling is the size of eQVzz/h, for the isotope's tabulated quadrupole moment Q (Stone, IAEA, INDC(NDS)-0833, 2021). A site's number counts its element's sites in the structure's order.", "Spin–orbit coupling is left out, which can move the gradients at and beside Np. In our tests it moved some heavy elements' by next to nothing, and Bi's in Bi₂Se₃ by over half.", "The gradients are those of the magnetic state, whose order, uneven filling of the orbitals or slight distortion can give a site a gradient or an asymmetry that the structure's symmetry forbids. Where it makes a site's atoms differ, the largest is given. An NQR line leaves out the hyperfine field of that order, which would split it.", "The remaining notes are on the crystal's structure and ground state.", "The ground state's moments on neptunium are the spins alone, without the orbital moments that spin–orbit coupling brings. The real moments on neptunium, and their order, may be quite different, or they may vanish.", "With spin–orbit coupling a gap in r²SCAN+U is usually too narrow, so it needn't be nearer the real one than the gap without.", "r²SCAN+U can choose the wrong magnetic order, or give one to a crystal that really has none."], "caution": "Some of these results are doubtful; see the notes after them.", "values": {"sites": {"Li": {"Vzz_1e21_V_per_m2": -0.064, "asymmetry": 0.66, "Vzz_axis": "at right angles to c (towards a neighbouring O)", "isotope": "7Li", "quadrupole_coupling_size_MHz": 0.062, "highest_NQR_line_MHz": 0.033}, "Np": {"Vzz_1e21_V_per_m2": null}, "O1": {"Vzz_1e21_V_per_m2": 2.43, "asymmetry": 0.0, "isotope": "17O", "quadrupole_coupling_size_MHz": 1.5, "highest_NQR_line_MHz": 0.451}, "O2": {"Vzz_1e21_V_per_m2": -2.49, "asymmetry": 0.98, "isotope": "17O", "quadrupole_coupling_size_MHz": 1.54, "highest_NQR_line_MHz": 0.409}}}, "structure": {"cell": {"a": 6.655, "c": 4.42}, "sites": [["Li", "8h", 0.1886, 0.4154, 0], ["Np", "2a", 0, 0, 0], ["O", "2b", 0, 0, 0.5], ["O", "8h", 0.0871, 0.7131, 0]], "relaxed_in": "r²SCAN+U (U = 1 eV on Np)", "starting_structure": "a calculated one from the Materials Project"}, "ground_state": {"method": "r²SCAN+U", "program": "dft", "energy_above_hull_meV_per_atom": 0, "magnetic_order": "antiferromagnetic"}, "notes_on_the_results": {"notes": ["In 10²¹ V/m², Vzz comes out as −7.06 (asymmetry 0.00) at Np. That isn't given as a value, since the f shell may be partly filled, and this calculation can't be relied on for which of its orbitals are filled.", "Where the asymmetry is near 1, Vzz's sign and axis say little.", "The remaining notes are on the crystal's structure and ground state.", "The electrons with a U may settle in several states, and this is the lowest that a search found in this cell."]}, "run_times": {"this_property": ["r²SCAN+U single point with electric field gradients (40 atoms, 96 k-points, spin-polarised): 28 s on 16 vCPUs (AMD EPYC)."]}}